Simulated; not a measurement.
{"formula": "U2Mo3Ge4", "space_group": "P2_1/c", "property": "orbital make-up of the electronic states", "method": {"name": "r²SCAN, with Löwdin's projections of the states", "program": "our DFT code", "known_error": "In our tests on 61 crystals, our DFT code and VASP agreed within 0.05 eV on a centre and 1 point on a share nine times in ten, but another choice of orbitals often changes a share by 10 to 60% of itself, and typically moves a centre by 0.1 eV, or by 0.3 for an early metal's d and 0.7 for a metal's p."}, "notes": ["Our DFT code projects the states on free atoms' orbitals, made orthogonal by Löwdin's method, and our own script averages over energy, so counts and shares are approximate.", "A shell's centre is the mean energy of the middle 80% of its filled states, over all its element's atoms, and its marks are the means around their 10% and 90% points. Its count includes its share of the bonds, so a formally empty shell has one too.", "Energies are from the Fermi level, and states are counted down to −12 eV, or −17 for U 6d, Mo 4d, Ge 4s and Ge 4p. A shell may have gaps between its marks, so its centre is a mean and needn't be a level. Weight in a distant band can pull a mark far out, and the centre too.", "In reality the 5f states of U are much changed by spin–orbit coupling and by correlation, which are left out, so their figures are only a rough guide.", "Densities of states are of both spins, and are converged to about 5%, except beside narrow peaks and in dips. Those at the Fermi level are averaged over about 0.1 eV, so beside a steep edge they take in its tail.", "The rest of the states lies in shells that aren't named, such as most elements' outer s, or in no orbital, as between the atoms. Most metals' empty p shells aren't projected on, so their neighbours' counts and shares take in part of that weight.", "The d shell of U is wide enough to take in part of the neighbours' states, so its weight in the filled states and at the Fermi level can be too high.", "The remaining notes are on the crystal's structure and ground state.", "A partly filled 5f shell has several states in r²SCAN, and a calculation can end in one that is up to 0.1 eV per atom above the lowest, with another gap and another ranking of the magnetic orders. In our tests, r²SCAN's volumes for metals with moments on uranium ran from 4% too small to 7% too large.", "DFT can miss strong correlation in the 5f bands of uranium, so the real states at the Fermi level may be quite different.", "r²SCAN can give a metal moments that are too large, or that the real one lacks, and can choose the wrong order."], "caution": "The crystal's structure or ground state is in some doubt; see the notes after the results.", "structure": {"cell": {"a": 7.059, "b": 7.043, "c": 6.917, "beta": 109.65}, "sites": [["U", "4e", 0.3111, 0.1663, 0.4481], ["Mo", "2a", 0, 0, 0], ["Mo", "4e", 0.2554, 0.6551, 0.2452], ["Ge", "4e", 0.0067, 0.6408, 0.8644], ["Ge", "4e", 0.4034, 0.5479, 0.634]], "relaxed_in": "r²SCAN", "starting_structure": "a calculated one from the Materials Project"}, "values": {"filled_shells": {"U 6d": {"electrons_per_atom": 2.9, "centre_eV": -3.25, "lower_mark_eV": -8.8, "upper_mark_eV": -0.9}, "U 5f": {"electrons_per_atom": 2.9, "centre_eV": -0.7, "lower_mark_eV": -2.4, "upper_mark_eV": -0.2}, "Mo 4d": {"electrons_per_atom": 5.3, "centre_eV": -2.33, "lower_mark_eV": -5.5, "upper_mark_eV": -0.6}, "Ge 4s": {"electrons_per_atom": 1.2, "centre_eV": -9.24, "lower_mark_eV": -10.5, "upper_mark_eV": -6.2}, "Ge 4p": {"electrons_per_atom": 2.6, "centre_eV": -3.39, "lower_mark_eV": -5.7, "upper_mark_eV": -1.6}}, "states_at_the_fermi_level_per_eV_per_atom": 0.72, "mean_states_per_eV_per_atom_in_ranges_from_the_fermi_level": {"−1.5 to 0 eV": 0.9, "−0.3 to 0 eV": 0.72, "0 to 0.3 eV": 0.71, "0 to 1.5 eV": 1.1}, "shares_at_the_fermi_level_percent": {"U 5f": 44, "Mo 4d": 42, "U 6d": 6, "Ge 4p": 6, "the rest": 2}, "states_at_the_fermi_level_per_eV_per_atom_of_its_element": {"U 6d": 0.2, "U 5f": 1.42, "Mo 4d": 0.9, "Ge 4s": 0.008, "Ge 4p": 0.096}}, "ground_state": {"method": "r²SCAN", "program": "our DFT code", "energy_above_hull_meV_per_atom": 4, "magnetic_order": "ferromagnetic"}, "notes_on_the_results": {"notes": ["Within 1.5 eV of the Fermi level the density of states, per eV and atom and averaged over about 0.1 eV, is highest (1.72) at +1.30 eV. Within 1.5 eV of the Fermi level it is lowest (0.67) at +0.10 eV.", "The remaining notes are on the crystal's structure and ground state.", "The ground state's moments on uranium are the spins alone, without the orbital moments that spin–orbit coupling brings. The real moments on uranium, and their order, may be quite different, and in many such metals they vanish."]}, "run_times": {"this_property": ["Our DFT code, r²SCAN single point with density of states (18 atoms, 180 k-points, 10×10×10 k-mesh for the density of states, spin-polarised): 6.7 min on 16 vCPUs (AMD EPYC)."]}}